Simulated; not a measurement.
{"formula": "Ag2InGaTe4", "space_group": "I-4", "property": "point defect", "of": {"defect": "In vacancy"}, "method": {"name": "HSE06 supercell at one k-point, with the atoms held where r²SCAN+rVV10 left them after a search in PBEsol, and corrected for its size", "program": "VASP 6.6.1, with our DFT code for the band gap and the permittivities, and pydefect 0.10.1 for the correction", "known_error": "This sort of defect wasn't checked systematically, but donors' levels deeper than 0.1 eV were 0.3 eV from measured ones on average, and anion vacancies' 0.5 eV."}, "notes": ["Charges from +1 to −3 were calculated, in a supercell of 48 atoms whose images lie 11.9 Å apart. There, at one mean-value k-point, away from Γ, VASP relaxed 27 defect structures with PBEsol, and then, with r²SCAN+rVV10, the best at each charge that the defect held. A relaxation stops, often at its first step in the second functional, once it is predicted to gain under 4 meV more in the first or 8 meV in the second, and that gain is counted. One that runs out of steps may have up to 50 meV left. The size correction (after Kumagai and Oba) uses a static permittivity of 11.9 to 12.5 by axis.", "At a charge of −1 or above, the vacancy's holes can bond the anions around it in many ways. So further starting structures brought those anions together, or moved one towards the empty site. The most promising new structures, if any, were also relaxed in r²SCAN+rVV10, and count where it finds them clearly lower. A still lower one isn't ruled out.", "The remaining notes are on the crystal's structure and ground state.", "r²SCAN+rVV10 puts Cu's and Ag's filled d levels too high, so such a compound's gap is typically 0.6 to 1.1 eV too narrow, and can close.", "With spin–orbit coupling a gap in r²SCAN+rVV10 is usually too narrow, so it needn't be nearer the real one than the gap without."], "caution": "Some of these results are doubtful; see the notes after them.", "values": {"host_band_gap_eV": 1.13, "stable_charges": [0, -1, -2, -3], "further_charges_may_be_stable": true, "transition_levels": [{"charges": "0/-1", "above_valence_band_eV": 0.33, "below_conduction_band_eV": 0.8}, {"charges": "-1/-2", "above_valence_band_eV": null, "below_conduction_band_eV": null}, {"charges": "-2/-3", "above_valence_band_eV": null, "below_conduction_band_eV": null}]}, "structure": {"cell": {"a": 6.398, "c": 12.418}, "sites": [["Ag", "2a", 0, 0, 0], ["Ag", "2c", 0, 0.5, 0.25], ["In", "2b", 0, 0, 0.5], ["Ga", "2d", 0, 0.5, 0.75], ["Te", "8g", 0.2373, 0.2573, 0.8697]], "relaxed_in": "r²SCAN+rVV10", "starting_structure": "a calculated one from the Materials Project"}, "ground_state": {"method": "r²SCAN+rVV10", "program": "our DFT code", "energy_above_hull_meV_per_atom": 2, "magnetic_order": "none"}, "notes_on_the_results": {"notes": ["VASP then ran HSE06 on five of the defect's structures and on the perfect cell, with the atoms held. Those are the states that were stable in r²SCAN or might become so, and the hybrid hasn't tested any other charge. The valence-band top is the perfect cell's highest level, moved by r²SCAN's step from its k-point to the true top, and the gap of 1.1 eV is HSE06's by our DFT code. These values leave out spin–orbit coupling, which narrows the ground state's gap by 0.19 eV.", "A carrier is widely spread in the hybrid. In so small a cell its exchange with itself and the size correction then make its level too deep, so that isn't settled. In our tests such acceptors came out 0.15 to 0.35 eV deeper than measured.", "As the Fermi level rises through the gap, the defect's charge goes from 0 to −1, then −2, then −3. (0/−1) lies 0.33 eV above the valence-band top and 0.80 eV below the conduction-band bottom. (−1/−2) isn't settled, and came out 0.61 eV above the valence-band top and 0.52 eV below the conduction-band bottom. (−2/−3) isn't settled, and came out 0.79 eV above the valence-band top and 0.34 eV below the conduction-band bottom. No positive state was found to be stable in the gap (though the crossing (+1/0) lies only 0.14 eV inside the valence band).", "Counting from the valence-band top, the study from r²SCAN+rVV10's energies, in the same gap, has (0/−1) at 0.18 eV; (−1/−2) at 0.49 eV; (−2/−3) at 0.63 eV.", "At a charge of −3, its 4 nearest Te (at first 2.80 Å away) move about 0.35 Å inwards. At a charge of −2, with one unpaired electron and 43% of the atoms' spin on two Te, its 4 nearest Te (at first 2.80 Å away) move about 0.35 Å inwards. At a charge of −1, its 4 nearest Te (at first 2.80 Å away) move by 0.3 to 0.8 Å inwards, and two Te have formed a bond of 2.87 Å. At a charge of 0, with one unpaired electron and 50% of the atoms' spin on two Te, its 4 nearest Te (at first 2.80 Å away) move by 0.3 to 0.7 Å inwards, and two Te have formed a bond of 2.87 Å.", "At a charge of −2 a carrier has a wide orbital, which in so small a cell gains up to 0.09 eV too much by exchange with itself, so it may be bound that much less.", "The study in r²SCAN has these doubts, which the hybrid hasn't tested. With the Fermi level at the conduction-band bottom, Ag on In's site and a distant vacancy of Ag together cost 0.9 eV less, so there this vacancy may turn into such a pair."]}, "run_times": {"this_property": ["Our DFT code, r²SCAN single point, 2 runs (8 atoms): 10 s (36 k-points) and 18 s (144 k-points) on 4 vCPUs (AMD EPYC).", "Our DFT code, r²SCAN single point with band energies, 3 runs (8 atoms): from 9 s (75 k-points, bands at 4 k-points) to 27 s (5×5×5 k-mesh, bands at 80 k-points) on 4 vCPUs (AMD EPYC), summing to 49 s.", "Our DFT code, HSE06 single point, 2 runs (8 atoms, 75 k-points): 35 to 38 s each on 16 vCPUs (AMD EPYC).", "Our DFT code, r²SCAN DFPT Γ-point phonons, permittivity and Born charges with their ground state (8 atoms, 144 k-points, further k-points of its own for the field's response): 1.9 min on 16 vCPUs (AMD EPYC).", "pydefect, finite-size charge corrections, 35 runs: 2 to 3 s each on 4 vCPUs (AMD EPYC), summing to 88 s.", "Its runs, timed or not, include those on the perfect crystal, and the semilocal search for the defect's structures."]}}